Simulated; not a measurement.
{"formula": "Li7Ca2CuN4", "space_group": "Imm2", "property": "band gap", "method": {"name": "HSE06, without phonons or spin–orbit coupling, but for the values that name the coupling", "program": "dft", "known_error": "In our tests on 80 compounds of Cu or Ag, HSE06 missed the measured gap by 0.35 eV on average, and was usually too narrow."}, "notes": ["Coordinates of k are in the reciprocal axes of the conventional cell."], "values": {"band_gap_eV": 1.39, "gap_type": "indirect", "valence_top_at": "zone-boundary point k = (0.5, 0, 0.5)", "conduction_bottom_at": "zone-boundary point k = (0.5, 0.5, 0)", "least_direct_gap_eV": 1.54, "least_direct_gap_at": "zone-boundary point k = (0.5, 0.5, 0)", "band_gap_with_spin_orbit_eV": 1.39}, "structure": {"cell": {"a": 3.664, "b": 3.764, "c": 25.709}, "sites": [["Li", "2a", 0, 0, 0], ["Li", "2a", 0, 0, 0.1348], ["Li", "2a", 0, 0, 0.4634], ["Li", "2a", 0, 0, 0.6676], ["Li", "2b", 0, 0.5, 0.3834], ["Li", "2b", 0, 0.5, 0.7113], ["Li", "2b", 0, 0.5, 0.9198], ["Ca", "2a", 0, 0, 0.5661], ["Ca", "2b", 0, 0.5, 0.8168], ["Cu", "2b", 0, 0.5, 0.2473], ["N", "2a", 0, 0, 0.3812], ["N", "2a", 0, 0, 0.7513], ["N", "2b", 0, 0.5, 0.0011], ["N", "2b", 0, 0.5, 0.6299]], "relaxed_in": "r²SCAN", "starting_structure": "a calculated one, made by putting other elements into a structure from the Materials Project or the Crystallography Open Database and relaxing it with the learned potential PET-OMat"}, "ground_state": {"method": "r²SCAN", "program": "dft", "energy_above_hull_meV_per_atom": 16, "band_gap_eV": 0.56, "magnetic_order": "none"}, "notes_on_the_results": {"notes": ["Spin–orbit coupling doesn't change the gap in r²SCAN on this structure, and so is taken not to change HSE06's."]}, "run_times": {"this_property": ["HSE06 single point with band energies (14 atoms, 128 k-points, bands at 3 k-points): 21 s on 16 vCPUs (AMD EPYC).", "r²SCAN+SOC single point with band energies (14 atoms, 96 k-points, with a search for the band edges over many further k-points): 36 s on 16 vCPUs (Intel Xeon).", "Together these used 15 vCPU-minutes.", "Of these, the runs added for a study of the band edges with spin–orbit coupling (methods run: r²SCAN+SOC) used 9.6 vCPU-minutes.", "A calculation may also rest on runs that weren't added for it."]}}